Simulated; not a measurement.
{"material": "amorphous SiO₂/largely crystalline HfO₂ with an oxide layer of Tl", "family": "dipole layers between amorphous silica and largely crystalline hafnia", "design": {"dopant": "Tl", "codopant": null, "share": 50}, "added_cations_1e14_per_cm2": {"Tl": 7.26}, "method": "Learned potentials made this structure. NEP89 quenched the two films, and PET-MAD relaxed them, and then, with every mass set to 25 u, melted the middle of the stack at 5000 K, held it at 3200 K for 4.5 ps, cooled it to 1400 K in 9 ps and then to 100 K, and relaxed it. r²SCAN at 500 eV (PAW, Γ point, dipole correction) then relaxed it for up to 12 steps, towards 0.12 eV/Å. Atoms tagged 0 stayed where the potentials put them, and those tagged 2 moved as one body. The undoped stacks' and crystalline oxides' values were calculated beforehand in the DFT code, with the same PAW files. A threshold shift is the vacuum step of a blank, which is the same stack with a layer of HfO₂, less this stack's.", "check_against_measurements": "This method missed its check: for six elements, differences between mean shifts were 0.32 V off, where 0.25 was allowed and predicting no change gives 0.44. That supports a large change's direction, and not its size. The other quantities are unchecked. No measured shift was compared for Tl.", "limits": "There is no silicon channel, gate metal or fixed charge, and the layer was put at the interface by hand. The potentials have no explicit long-range electrostatics. PET-MAD's energies favour large dipoles more than r²SCAN's do, so it probably exaggerates differences between layers. The slab's free faces can set its gap. The melt's height is fixed by an assumed volume for each oxide, which the added thickness mostly repeats.", "note": "This is one small glass. Its step scatters from glass to glass by 0.6 to 1.2 V, depending on the layer, so only the mean of many is a prediction. A state's shares are as the DFT code divides it among the atoms, and another division would give other shares.", "zero_of_the_shifts": "The blank only adds HfO₂ to HfO₂, which should shift nothing, yet its vacuum step lies 0.26 ± 0.05 V from that of the stack with no layer, for an unknown cause. So the zero of these shifts is unsure by about that much, and those from the blank were mostly more negative than the measured ones.", "threshold_shift_of_all_cells_V": {"mean": -1.111, "standard_error": 0.082, "cells": 122, "mean_from_the_stack_with_no_layer": -0.859}, "r2SCAN": {"vacuum_step_hafnia_less_silica_eV": 0.082, "slab_gap_eV": 2.752, "highest_filled_state_shares": {"O": 0.63, "Si": 0.01, "Hf": 0.02, "Tl": 0.34}, "lowest_empty_state_shares": {"O": 0.27, "Si": 0.03, "Hf": 0.01, "Tl": 0.7}, "threshold_shift_V": -1.762, "largest_force_left_eV_per_angstrom": 0.298, "dopants": {"Tl": {"effective_coordination_number": 3.42, "oxygen_bond_angstrom": 2.652, "share_of_its_oxygens_on_Si": 0.6, "share_of_its_oxygens_on_Hf": 0.6}}, "Si_O_Si_bridges": 44, "oxygens_on_one_Si": 8, "O_O_bonds": 0}, "structure_from_the_learned_potentials": {"cell_angstrom": [10.5, 10.5, 29.0], "elements": "O O Si O O Si O Si Si O O O Si O O O O O O O O O O Si O O O O O Si Si O Si Si O O O O Si O O O O Si Si O Si Si Si O O Si Si O Si O O O Si O O O Si O Si O O Si O O O Si O O Hf O O O Hf O Hf O O O O O O Hf O O Hf O O O O O Hf O Hf O Hf O Hf O Hf Hf O Hf Hf Hf O Hf O O Hf O O Hf O Hf O Hf O O O O O O O O Hf Hf O Hf O O O O Hf O Hf O O O Tl Tl Tl O Tl Tl Tl Tl O Tl O O", "tags": "101110010000011110111100011001100101111000100010100000101101001000011010121221211211122112111121122211222212222121212122112212211112111222211212111111111111", "positions_angstrom": [[4.496, 6.225, 11.838], [4.267, 9.809, 8.706], [1.623, 0.869, 11.685], [9.919, 7.331, 16.425], [2.024, 2.097, 12.557], [1.011, 0.326, 6.659], [6.202, 9.382, 6.786], [8.992, 0.606, 11.767], [4.406, 6.244, 7.127], [1.91, 1.123, 5.557], [3.037, 5.492, 7.518], [6.726, 3.792, 5.098], [10.164, 8.204, 6.546], [2.032, 4.824, 11.733], [8.761, 0.202, 13.281], [0.039, 0.748, 11.25], [9.913, 4.076, 10.568], [7.624, 4.59, 7.516], [2.33, 8.717, 10.112], [9.219, 7.347, 10.272], [9.931, 4.542, 16.45], [2.566, 0.779, 10.273], [8.337, 10.475, 7.776], [10.288, 6.881, 9.087], [7.386, 8.302, 8.824], [1.773, 3.886, 9.244], [6.746, 7.718, 11.246], [5.408, 3.419, 7.379], [9.9, 5.67, 8.081], [2.712, 8.678, 11.708], [5.419, 7.567, 12.197], [10.489, 1.35, 7.364], [3.357, 1.663, 6.084], [3.01, 5.902, 12.504], [8.288, 2.269, 6.444], [3.34, 5.473, 14.029], [4.359, 8.817, 11.81], [5.888, 7.721, 13.708], [7.936, 8.345, 10.34], [9.252, 4.658, 5.594], [2.946, 2.609, 7.365], [0.332, 9.541, 5.933], [2.014, 9.935, 12.431], [2.288, 4.052, 7.693], [7.985, 3.82, 6.126], [8.599, 2.178, 9.08], [8.487, 3.221, 10.286], [4.647, 9.438, 7.165], [2.712, 10.035, 9.238], [0.233, 6.815, 5.911], [1.908, 10.267, 7.883], [6.268, 4.406, 8.369], [8.918, 1.454, 7.682], [4.84, 5.424, 5.762], [0.24, 5.941, 16.589], [10.433, 8.205, 8.16], [2.234, 7.342, 12.466], [6.988, 3.963, 9.856], [7.622, 9.087, 7.439], [0.962, 6.252, 9.978], [4.16, 0.255, 6.312], [5.475, 5.844, 8.336], [1.01, 4.687, 10.433], [4.175, 7.852, 6.918], [10.364, 5.351, 6.549], [8.543, 8.26, 6.386], [1.026, 4.237, 6.692], [3.284, 5.812, 15.688], [8.267, 9.888, 10.825], [4.233, 2.712, 5.168], [8.256, 2.12, 11.502], [5.255, 3.833, 5.783], [8.392, 5.949, 18.278], [6.608, 0.711, 23.842], [6.903, 2.458, 19.729], [6.611, 4.21, 23.852], [1.357, 0.709, 23.843], [7.991, 0.706, 19.902], [2.652, 9.451, 23.473], [0.469, 5.956, 18.242], [6.909, 5.947, 19.768], [9.378, 2.459, 22.083], [5.538, 2.389, 18.229], [9.782, 0.772, 16.395], [4.0, 7.203, 16.176], [9.05, 7.711, 23.895], [6.656, 5.957, 21.89], [4.223, 4.137, 18.436], [5.482, 4.214, 20.167], [6.653, 9.461, 21.885], [1.75, 5.94, 19.833], [0.265, 0.699, 20.18], [2.799, 7.744, 19.992], [5.49, 0.69, 20.241], [6.657, 2.467, 21.888], [3.142, 5.948, 18.357], [9.475, 4.141, 18.58], [1.405, 5.955, 21.89], [2.655, 2.455, 23.476], [6.609, 7.712, 23.844], [6.91, 9.453, 19.715], [8.011, 4.184, 20.032], [7.904, 9.457, 23.469], [4.125, 9.453, 22.083], [10.491, 0.709, 22.369], [7.905, 2.457, 23.473], [8.328, 9.415, 18.165], [7.905, 5.958, 23.475], [2.654, 5.952, 23.478], [10.49, 7.708, 22.369], [3.798, 7.705, 23.9], [4.258, 0.682, 18.644], [3.803, 4.203, 23.902], [0.335, 2.495, 18.289], [5.239, 7.705, 22.372], [0.338, 9.429, 18.253], [4.127, 5.955, 22.09], [9.506, 0.699, 18.406], [1.357, 7.704, 23.845], [10.494, 4.208, 22.373], [2.791, 4.134, 19.966], [1.668, 9.457, 19.758], [9.049, 0.705, 23.894], [9.376, 9.459, 22.077], [8.317, 2.505, 18.166], [3.797, 0.7, 23.896], [1.407, 2.465, 21.889], [5.55, 9.484, 18.194], [0.254, 4.241, 20.221], [2.815, 0.678, 20.071], [4.236, 7.693, 18.479], [5.244, 4.207, 22.376], [5.47, 7.693, 20.167], [1.676, 2.415, 19.775], [3.056, 2.345, 18.164], [4.13, 2.457, 22.089], [1.403, 9.456, 21.886], [9.053, 4.206, 23.896], [5.239, 0.705, 22.37], [8.003, 7.722, 20.017], [9.468, 7.774, 18.556], [1.36, 4.208, 23.851], [0.251, 7.685, 20.204], [9.377, 5.958, 22.086], [3.771, 2.584, 14.084], [4.61, 9.252, 15.122], [6.857, 5.692, 16.034], [1.653, 5.935, 15.827], [8.513, 8.305, 13.975], [0.912, 9.482, 15.782], [5.531, 0.815, 10.855], [1.027, 2.523, 15.925], [5.653, 5.957, 18.182], [8.016, 1.769, 15.206], [3.077, 9.488, 18.154], [3.965, 4.496, 16.343]]}, "structure_after_r2SCAN": {"cell_angstrom": [10.5, 10.5, 29.0], "elements": "O O Si O O Si O Si Si O O O Si O O O O O O O O O O Si O O O O O Si Si O Si Si O O O O Si O O O O Si Si O Si Si Si O O Si Si O Si O O O Si O O O Si O Si O O Si O O O Si O O Hf O O O Hf O Hf O O O O O O Hf O O Hf O O O O O Hf O Hf O Hf O Hf O Hf Hf O Hf Hf Hf O Hf O O Hf O O Hf O Hf O Hf O O O O O O O O Hf Hf O Hf O O O O Hf O Hf O O O Tl Tl Tl O Tl Tl Tl Tl O Tl O O", "tags": "101110010000011110111100011001100101111000100010100000101101001000011010121221211211122112111121122211222212222121212122112212211112111222211212111111111111", "positions_angstrom": [[4.419, 6.018, 11.77], [4.267, 9.809, 8.706], [1.521, 0.722, 11.66], [9.231, 6.275, 16.043], [1.821, 1.93, 12.601], [1.011, 0.326, 6.659], [6.202, 9.382, 6.786], [8.955, 0.57, 11.745], [4.406, 6.244, 7.127], [1.91, 1.123, 5.557], [3.037, 5.492, 7.518], [6.726, 3.792, 5.098], [10.164, 8.204, 6.546], [1.934, 4.65, 11.617], [8.846, 0.294, 13.29], [-0.03, 0.615, 11.113], [9.827, 4.07, 10.54], [7.624, 4.59, 7.516], [2.334, 8.628, 10.052], [9.2, 7.327, 10.259], [9.276, 3.487, 16.02], [2.532, 0.695, 10.304], [8.337, 10.475, 7.776], [10.288, 6.881, 9.087], [7.386, 8.302, 8.824], [1.689, 3.833, 9.185], [6.678, 7.594, 11.226], [5.408, 3.419, 7.379], [9.9, 5.67, 8.081], [2.657, 8.517, 11.662], [5.346, 7.353, 12.167], [10.489, 1.35, 7.364], [3.357, 1.663, 6.084], [2.921, 5.678, 12.401], [8.288, 2.269, 6.444], [3.108, 5.041, 13.856], [4.302, 8.631, 11.806], [5.741, 7.405, 13.705], [7.879, 8.284, 10.366], [9.252, 4.658, 5.594], [2.946, 2.609, 7.365], [0.332, 9.541, 5.933], [1.924, 9.766, 12.372], [2.288, 4.052, 7.693], [7.985, 3.82, 6.126], [8.599, 2.178, 9.08], [8.424, 3.196, 10.285], [4.647, 9.438, 7.165], [2.716, 9.99, 9.238], [0.233, 6.815, 5.911], [1.908, 10.267, 7.883], [6.268, 4.406, 8.369], [8.918, 1.454, 7.682], [4.84, 5.424, 5.762], [-0.429, 4.894, 16.18], [10.433, 8.205, 8.16], [2.199, 7.158, 12.407], [6.952, 3.955, 9.845], [7.622, 9.087, 7.439], [0.951, 6.212, 9.952], [4.16, 0.255, 6.312], [5.475, 5.844, 8.336], [0.911, 4.626, 10.362], [4.175, 7.852, 6.918], [10.364, 5.351, 6.549], [8.543, 8.26, 6.386], [1.026, 4.237, 6.692], [2.66, 4.997, 15.456], [8.148, 9.823, 10.904], [4.233, 2.712, 5.168], [8.204, 2.078, 11.471], [5.255, 3.833, 5.783], [7.665, 4.876, 17.87], [5.863, -0.362, 23.464], [6.165, 1.396, 19.344], [5.866, 3.138, 23.474], [0.612, -0.364, 23.465], [7.259, -0.358, 19.5], [1.907, 8.378, 23.096], [-0.24, 4.882, 17.836], [6.201, 4.872, 19.4], [8.633, 1.386, 21.705], [4.797, 1.341, 17.842], [8.901, -0.426, 16.008], [3.29, 6.381, 16.053], [8.304, 6.638, 23.517], [5.911, 4.884, 21.512], [3.491, 3.104, 18.111], [4.757, 3.139, 19.793], [5.908, 8.388, 21.507], [1.003, 4.885, 19.463], [-0.477, -0.38, 19.8], [2.055, 6.695, 19.644], [4.764, -0.362, 19.862], [5.912, 1.394, 21.51], [2.4, 4.899, 17.991], [8.764, 3.055, 18.153], [0.66, 4.882, 21.512], [1.91, 1.382, 23.098], [5.864, 6.639, 23.466], [6.184, 8.373, 19.353], [7.299, 3.104, 19.618], [7.159, 8.384, 23.091], [3.38, 8.38, 21.705], [9.746, -0.364, 21.991], [7.16, 1.384, 23.095], [7.574, 8.314, 17.788], [7.16, 4.885, 23.098], [1.908, 4.88, 23.1], [9.745, 6.635, 21.992], [3.053, 6.632, 23.522], [3.498, -0.337, 18.296], [3.058, 3.13, 23.524], [-0.428, 1.382, 17.881], [4.494, 6.632, 21.995], [-0.392, 8.36, 17.882], [3.382, 4.882, 21.712], [8.757, -0.381, 18.028], [0.611, 6.632, 23.468], [9.748, 3.135, 21.995], [2.057, 3.084, 19.608], [0.921, 8.414, 19.419], [8.304, -0.368, 23.516], [8.631, 8.386, 21.699], [7.555, 1.44, 17.734], [3.052, -0.373, 23.518], [0.662, 1.392, 21.511], [4.805, 8.426, 17.839], [-0.481, 3.167, 19.806], [2.071, -0.353, 19.718], [3.502, 6.654, 18.176], [4.499, 3.134, 21.999], [4.769, 6.639, 19.818], [0.914, 1.37, 19.384], [2.314, 1.318, 17.797], [3.384, 1.385, 21.711], [0.658, 8.383, 21.508], [8.308, 3.133, 23.518], [4.494, -0.368, 21.992], [7.291, 6.639, 19.639], [8.748, 6.693, 18.169], [0.615, 3.135, 23.473], [-0.484, 6.602, 19.816], [8.632, 4.885, 21.708], [3.59, 1.912, 14.172], [4.242, 8.559, 15.18], [6.262, 4.828, 15.678], [1.011, 4.984, 15.432], [8.348, 8.261, 14.31], [0.77, 8.426, 15.715], [5.47, 0.648, 11.352], [0.193, 1.321, 15.289], [4.923, 4.903, 17.844], [7.223, 0.964, 15.107], [2.313, 8.471, 17.808], [3.268, 3.574, 15.975]]}, "run_times": ["melt and quench of 2 cells with the learned potential PET-MAD, 64 runs (156 atoms): 1,839 to 5,260 s each on 4 vCPUs (AMD EPYC, Intel Xeon).", "r²SCAN relaxation, 122 runs (156 atoms): 89 to 1,435 s each on 16 vCPUs (AMD EPYC, Intel Xeon).", "HSE06 single point, 4 runs (156 atoms): 441 to 870 s each on 16 vCPUs (AMD EPYC, Intel Xeon)."]}